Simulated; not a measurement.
{"formula": "La2PdPtCu", "space_group": "P2_1/m", "property": "relaxed structure and formation energy", "method": {"name": "r²SCAN", "program": "our DFT code", "known_error": "On alloys and other crystals with few anions or none in our tests, it missed measured formation enthalpies by 0.05 eV per atom and volumes by 1.5% on average. Its competing phases and elements may have used any of our builds. Put on one zero, their energies agreed within 0.13 meV per atom in nine of ten, but about one magnetic run in fifty ended in another state."}, "notes": ["A learned potential took the relaxation's first steps, and DFT finished it. No distortion of lower symmetry was looked for, except any that an order of spins or orbitals brings, so the crystal may be unstable against one.", "The values with spin–orbit coupling rest on a further run, with no atom moved. All the others leave it out. In our tests on six compounds, our DFT code and VASP differed by 0.01 eV per atom on average in the coupling's effect on the formation energy.", "The hull is built from a list of measured and predicted phases of these elements, in the same method. Most of those were relaxed by a learned potential and then loosely by DFT, which in a few left the potential's cell as it was.", "In our tests the cohesive energies of 22 transition metals missed by 0.4 eV per atom on average, and a compound carries its elements' errors in proportion.", "The states at the Fermi level are averaged over about 0.1 eV.", "A label such as La1 counts that element's sites, in the structure's order.", "The formation energy is relative to double hcp La, fcc Pd (ferromagnetic in r²SCAN, unlike the real metal; the moments lower that metal by about 10 meV per Pd atom), fcc Pt and fcc Cu.", "Our list of phases has no other structure of this formula, so none was compared."], "values": {"formation_energy_eV_per_atom": -0.772, "energy_above_hull_meV_per_atom": 92, "cohesive_energy_eV_per_atom": 5.08, "band_gap_eV": 0.0, "states_at_fermi_level_per_eV_per_atom": 0.57, "unenhanced_sommerfeld_coefficient_mJ_per_K2_per_mol_of_atoms": 1.33, "density_g_per_cm3": 9.32, "volume_Å3_per_atom": 22.91, "magnetic_order": "none", "formation_energy_with_spin_orbit_eV_per_atom": -0.757, "band_gap_with_spin_orbit_eV": 0.0, "states_at_fermi_level_with_spin_orbit_per_eV_per_atom": 0.56, "dimensions_of_bonding": 3, "is_polar": false, "nearest_neighbours_Å": {"Pd–Cu": 2.65, "Pt–Cu": 2.74, "La–Pd": 2.96}, "neighbours": {"La1": "3 Pd (2 at 2.99 and 1 at 3.13 Å), 3 Pt (2 at 3.05 and 1 at 3.06 Å), 3 Cu (2 at 3.49 and 1 at 3.65 Å) and 4 La (2 at 3.65, 1 at 3.72 and 1 at 3.90 Å)", "La2": "3 Pd (2 at 2.96 and 1 at 3.34 Å), 3 Cu (1 at 2.97 and 2 at 3.20 Å), 3 Pt (2 at 2.98 and 1 at 3.70 Å) and 6 La at 3.72 to 4.13 Å", "Pd": "1 Cu at 2.65 Å, 2 Pd at 2.78 Å and 6 La at 2.96 to 3.34 Å", "Pt": "3 Cu (1 at 2.74 and 2 at 2.85 Å) and 6 La (5 at 2.98 to 3.06 and 1 at 3.70 Å)", "Cu": "1 Pd at 2.65 Å, 3 Pt (1 at 2.74 and 2 at 2.85 Å), 2 Cu at 2.79 Å and 5 La (1 at 2.97, 2 at 3.20 and 2 at 3.49 Å)"}, "shortest_distances_of_other_pairs_Å": {"Pd–Pt": 3.96}, "lowest_mixture_of_other_formulas": [{"formula": "La2PdPt", "space_group": "P2_1/m", "share_of_atoms": 0.6, "formation_energy_eV_per_atom": -1.068, "structure_is_from": "Alexandria"}, {"formula": "LaPdCu4", "space_group": "Cmmm", "share_of_atoms": 0.3, "formation_energy_eV_per_atom": -0.319, "structure_is_from": "our own calculations"}, {"formula": "LaPt", "space_group": "Cmcm", "share_of_atoms": 0.1, "formation_energy_eV_per_atom": -1.273, "structure_is_from": "the Materials Project"}], "energy_above_that_mixture_meV_per_atom": 92}, "structure": {"cell": {"a": 7.307, "b": 4.296, "c": 7.89, "beta": 112.35}, "sites": [["La", "2e", 0.0386, 0.25, 0.1976], ["La", "2e", 0.6124, 0.25, 0.3462], ["Pd", "2e", 0.0938, 0.25, 0.6111], ["Pt", "2e", 0.6799, 0.25, 0.8354], ["Cu", "2e", 0.3682, 0.25, 0.9471]], "relaxed_in": "r²SCAN", "before_relaxation": {"source": "a calculated one from the Alexandria database", "space_group": "P2_1/m", "cell": {"a": 7.301, "b": 4.367, "c": 7.792, "beta": 111.57}, "sites": [["La", "2e", 0.0408, 0.25, 0.1962], ["La", "2e", 0.6162, 0.25, 0.3542], ["Pd", "2e", 0.0924, 0.25, 0.6125], ["Pt", "2e", 0.676, 0.25, 0.8208], ["Cu", "2e", 0.368, 0.25, 0.9493]]}}, "notes_on_the_results": {"notes": ["No lower state came from starting with parallel or opposed spins."]}, "run_times": {"relaxation_and_ground_state": ["The learned potential PET-MAD, first guess at the structure, which DFT may not use (10 atoms): 10 s on 4 vCPUs (AMD EPYC).", "Our DFT code, r²SCAN single point, 3 runs (10 atoms): from 26 s (144 k-points, light settings) to 38 s (168 k-points, light settings) on 4 vCPUs (Intel Xeon), summing to 95 s.", "Our DFT code, r²SCAN single point, 9 runs: from 8 s (10 atoms, 144 k-points, spin-polarised, light settings) to 29 s (20 atoms, 84 k-points, spin-polarised, light settings) on 16 vCPUs, summing to 2.1 min.", "Our DFT code, r²SCAN relaxation (10 atoms, 180 k-points, 8 steps): 15 s on 16 vCPUs (AMD EPYC).", "Our DFT code, r²SCAN single point with band energies (10 atoms, 200 k-points, bands at 295 k-points): 18 s on 16 vCPUs (AMD EPYC).", "Our DFT code, r²SCAN single point with density of states (10 atoms, 96 k-points, 768-point k-mesh for the density of states): 13 s on 16 vCPUs (AMD EPYC).", "Our DFT code, r²SCAN+SOC single point with density of states (10 atoms, 96 k-points, 768-point k-mesh for the density of states): 2.6 min on 16 vCPUs (Intel Xeon).", "Together these used 94 vCPU-minutes."]}}